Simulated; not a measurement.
{"formula": "Sr2Pt2In3", "space_group": "C2/m", "property": "plasma frequency and Fermi velocity", "method": {"name": "r²SCAN", "program": "The DFT code and BoltzTraP2 26.3.1", "known_error": "In our tests on 28 metals, its plasma frequencies missed the measured ones by 13% in the median and were mostly too high, most of all in the magnets Fe and FeSn, at 1.7 and 2.6 times the measured."}, "notes": ["BoltzTraP2 interpolated the bands from 845 irreducible k-points. The sums over the Fermi surface are at 300 K, without spin–orbit coupling. The plasma frequency is Drude's, unscreened. All electrons are taken to have one mean free path λ, which isn't calculated. Correlations that make electrons heavier are left out."], "structure": {"cell": {"a": 11.166, "b": 4.464, "c": 7.817, "beta": 116.81}, "sites": [["Sr", "4i", 0.3568, 0, 0.2219], ["Pt", "4i", 0.3665, 0, 0.7942], ["In", "2a", 0, 0, 0], ["In", "4i", 0.1391, 0, 0.4432]], "relaxed_in": "r²SCAN", "starting_structure": "a calculated one from the Alexandria database"}, "values": {"plasma_frequency_eV": 3.95, "rms_fermi_velocity_1e5_m_per_s": 6.12, "resistivity_times_mean_free_path_1e-16_ohm_m2": 21.1, "lowest_plasma_frequency_eV": 2.98, "highest_plasma_frequency_eV": 4.75, "resistivity_times_mean_free_path_along_best_axis_1e-16_ohm_m2": 16.2, "resistivity_times_mean_free_path_along_worst_axis_1e-16_ohm_m2": 31.9}, "ground_state": {"method": "r²SCAN", "program": "dft", "energy_above_hull_meV_per_atom": 52, "magnetic_order": "none"}, "notes_on_the_results": {"notes": ["The plasma frequency is 4.75 eV along b, 3.93 normal to the ab plane and 2.98 along a, with a root mean square of 3.95. On their own k-mesh, these sums have 0.40 states per eV and atom at the Fermi level.", "The resistivity times λ is 16.2 × 10⁻¹⁶ Ω m² along b, 20.4 normal to the ab plane and 31.9 along a, with a harmonic mean of 21.1."]}, "run_times": {"this_property": ["r²SCAN single point with band energies, 5 runs (7 atoms, 288 k-points): from 10 s (bands at 128 k-points) to 20 s (bands at 845 k-points) on 16 vCPUs (AMD EPYC), summing to 68 s.", "BoltzTraP2, band interpolation and Boltzmann transport, 3 runs (7 atoms, 5 bands): from 9 s (128 irreducible k-points) to 12 s (845 irreducible k-points) on 4 vCPUs (AMD EPYC), summing to 31 s.", "Together these used 20 vCPU-minutes."]}}